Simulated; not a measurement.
{"formula": "Nb2Fe3Si", "space_group": "P6_3/mmc", "property": "magnetic moments under pressure", "method": {"name": "r²SCAN, from cells of slightly less and more volume with the shape and atoms relaxed, at 0 K", "program": "dft", "known_error": "In our tests of r²SCAN on three strongly magnetic metals, the net moment's fall with pressure was within 12% of the measured one in two of them, but three times too small in YFe₂, and in 29 crystals whose d ln m/d ln V was 1 or more, another meta-GGA found no magnetic order in half, and typically differed by a factor of two in the rest."}, "notes": ["The remaining notes are on the crystal's structure and ground state.", "r²SCAN can give a metal moments that are too large, or that the real one lacks, and can choose the wrong order."], "structure": {"cell": {"a": 4.821, "c": 7.979}, "sites": [["Nb", "4f", "1/3", "2/3", 0.0616], ["Fe", "6h", 0.8304, 0.6608, 0.25], ["Si", "2a", 0, 0, 0]], "relaxed_in": "r²SCAN", "starting_structure": "a calculated one, made by putting other elements into a structure from the Materials Project or the Crystallography Open Database and relaxing it with the learned potential PET-OMat"}, "values": {"log_moment_slope_with_log_volume": 1.94, "hydrostatic_bulk_modulus_GPa": 179}, "ground_state": {"method": "r²SCAN", "program": "dft", "energy_above_hull_meV_per_atom": 0, "magnetic_order": "antiferromagnetic"}, "notes_on_the_results": {"notes": ["With 2% less and more volume (steps of 0.02 in ln V), and the shape and atoms relaxed, in the same magnetic order, the pressure changes by +3.75 and −3.43 GPa, which is a bulk modulus of 179 GPa. Each 1% of volume changes a by 0.30% and c by 0.41%.", "The integral of the spin density's size, which is 1.32 μB per atom, changes by −3.99% when squeezed and by +3.78% when stretched, so d ln m/d ln V is 1.94."]}, "run_times": {"this_property": ["r²SCAN relaxation in a fixed cell, 5 runs (12 atoms, 700 k-points, spin-polarised): from 20 s (2 steps) to 45 s (3 steps) on 16 vCPUs (AMD EPYC), summing to 2.7 min."]}}